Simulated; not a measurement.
{"formula": "CuGeO3", "space_group": "Pmma", "property": "permittivity and refractive index", "units": {}, "notes": ["The starting structure is a measured one from the Crystallography Open Database, with 10 atoms in the primitive cell.", "The ground states with a U are in r²SCAN+U+rVV10 (U = 3 eV on Cu).", "Each ground state has the lowest of a few collinear magnetic orders, which needn't be the real crystal's.", "A method without structure_from relaxed the crystal itself. Its time sums all of its runs on this crystal, with any search of magnetic orders. A method with structure_from starts from that ground state, whose runs its time leaves out, and so does one with relaxed_again_from, which then relaxes the crystal by its own method. Runs on elements and free atoms, which many crystals share, are mostly left out too. Machines differ, so like runs' times can differ severalfold. K-points are counted before symmetry."], "caution": "Some of these results are doubtful; see the notes after them.", "calculated": {"the local density approximation": [{"method": "LDA", "program": "our DFT code", "structure_from": "LDA", "calculation": "the dielectric response", "magnetic_order_of_its_ground_state": "antiferromagnetic", "qualified_as": {"refractive index": "of the electrons alone, at long wavelengths", "birefringence": "of the electrons alone, at long wavelengths; in size"}, "caution": "Some of these results are doubtful; see the notes after them.", "values": {"static permittivity": 11.1, "electronic permittivity": 7.7, "refractive index": 2.77, "birefringence": 1.32}, "details": {"static permittivity": "a mean over directions, with 10.6 along a, 15.1 along b and 7.62 along c of the calculated Pmma cell", "electronic permittivity": "a mean over directions, with 5.62 along a, 12.5 along b and 4.94 along c of the calculated Pmma cell", "refractive index": "a mean over directions, with 2.37 along a, 3.54 along b and 2.22 along c of the calculated Pmma cell"}, "vCPU_hours": 10, "longest_run": "Our DFT code, LDA DFPT Γ-point phonons, permittivity and Born charges with their ground state (20 atoms, 180 k-points, 720-point k-mesh for the field's response in a reduced basis, spin-polarised): 38 min on 16 vCPUs (AMD EPYC)", "notes_on_the_results": {"notes": ["In LDA, whose gaps are usually too narrow, the least direct gap is only 0.71 eV, so the index and the figures that follow from it may be too large."]}}], "GGAs": [{"method": "BLYP", "program": "our DFT code", "structure_from": "BLYP", "calculation": "the dielectric response", "magnetic_order_of_its_ground_state": "antiferromagnetic", "qualified_as": {"refractive index": "of the electrons alone, at long wavelengths", "birefringence": "of the electrons alone, at long wavelengths; in size"}, "caution": "Some of these results are doubtful; see the notes after them.", "values": {"static permittivity": 5.94, "electronic permittivity": 4.29, "refractive index": 2.07, "birefringence": 1.05}, "details": {"static permittivity": "a mean over directions, with 6.89 along a, 8.24 along b and 2.7 along c of the calculated Pmma cell", "electronic permittivity": "a mean over directions, with 4.22 along a, 6.44 along b and 2.22 along c of the calculated Pmma cell", "refractive index": "a mean over directions, with 2.06 along a, 2.54 along b and 1.49 along c of the calculated Pmma cell"}, "vCPU_hours": 4.2, "longest_run": "Our DFT code, BLYP DFPT Γ-point phonons, permittivity and Born charges with their ground state (20 atoms, 75 k-points, 144-point k-mesh for the field's response in a reduced basis, spin-polarised): 16 min on 16 vCPUs (AMD EPYC)", "notes_on_the_results": {"notes": ["Its relaxation moved far from the starting structure, so its bonding may differ from the real crystal's.", "In BLYP, whose gaps are usually too narrow, the least direct gap is only 1.02 eV, so the index and the figures that follow from it may be too large.", "Its layers, chains or molecules are all but unbound in this functional, so its volume probably depends on where the relaxation stopped."]}}, {"method": "PBE", "program": "our DFT code", "structure_from": "PBE", "calculation": "the dielectric response", "magnetic_order_of_its_ground_state": "antiferromagnetic", "qualified_as": {"refractive index": "of the electrons alone, at long wavelengths", "birefringence": "of the electrons alone, at long wavelengths; in size"}, "caution": "Some of these results are doubtful; see the notes after them.", "values": {"static permittivity": 7.75, "electronic permittivity": 5.14, "refractive index": 2.27, "birefringence": 0.931}, "details": {"static permittivity": "a mean over directions, with 8.46 along a, 10 along b and 4.78 along c of the calculated Pmma cell", "electronic permittivity": "a mean over directions, with 4.5 along a, 7.6 along b and 3.33 along c of the calculated Pmma cell", "refractive index": "a mean over directions, with 2.12 along a, 2.76 along b and 1.83 along c of the calculated Pmma cell"}, "vCPU_hours": 2.9, "longest_run": "Our DFT code, PBE DFPT Γ-point phonons, permittivity and Born charges with their ground state (20 atoms, 80 k-points, 320-point k-mesh for the field's response in a reduced basis, spin-polarised): 11 min on 16 vCPUs (AMD EPYC)", "notes_on_the_results": {"notes": ["In PBE, whose gaps are usually too narrow, the least direct gap is only 1.07 eV, so the index and the figures that follow from it may be too large."]}}, {"method": "PBEsol", "program": "our DFT code", "structure_from": "PBEsol", "calculation": "the dielectric response", "magnetic_order_of_its_ground_state": "antiferromagnetic", "qualified_as": {"refractive index": "of the electrons alone, at long wavelengths", "birefringence": "of the electrons alone, at long wavelengths; in size"}, "caution": "Some of these results are doubtful; see the notes after them.", "values": {"static permittivity": 9.06, "electronic permittivity": 6.05, "refractive index": 2.46, "birefringence": 0.945}, "details": {"static permittivity": "a mean over directions, with 9.09 along a, 11.6 along b and 6.47 along c of the calculated Pmma cell", "electronic permittivity": "a mean over directions, with 4.9 along a, 9.02 along b and 4.24 along c of the calculated Pmma cell", "refractive index": "a mean over directions, with 2.21 along a, 3 along b and 2.06 along c of the calculated Pmma cell"}, "vCPU_hours": 2.0, "longest_run": "Our DFT code, PBEsol DFPT Γ-point phonons, permittivity and Born charges with their ground state (20 atoms, 90 k-points, 360-point k-mesh for the field's response in a reduced basis, spin-polarised): 7.3 min on 16 vCPUs (AMD EPYC)", "notes_on_the_results": {"notes": ["In PBEsol, whose gaps are usually too narrow, the least direct gap is only 0.93 eV, so the index and the figures that follow from it may be too large."]}}, {"method": "PBEsol", "program": "our DFT code", "structure_from": "r²SCAN+U+rVV10", "calculation": "the electrons' response", "magnetic_order_of_its_ground_state": "antiferromagnetic", "qualified_as": {"electronic permittivity": "on the structure from r²SCAN+U+rVV10", "refractive index": "on the structure from r²SCAN+U+rVV10, of the electrons alone, at long wavelengths", "birefringence": "on the structure from r²SCAN+U+rVV10, of the electrons alone, at long wavelengths; in size"}, "values": {"electronic permittivity": 6.12, "refractive index": 2.47, "birefringence": 0.726}, "details": {"electronic permittivity": "a mean over directions, with 5.02 along a, 8.54 along b and 4.82 along c of the calculated Pmma cell", "refractive index": "a mean over directions, with 2.24 along a, 2.92 along b and 2.2 along c of the calculated Pmma cell"}, "vCPU_hours": 1.4, "longest_run": "Our DFT code, PBEsol DFPT permittivity and Born charges with their ground state (20 atoms, 72 k-points, 288-point k-mesh for the field's response in a reduced basis, spin-polarised): 5.0 min on 16 vCPUs (AMD EPYC)"}, {"method": "revPBE", "program": "our DFT code", "structure_from": "revPBE", "calculation": "the dielectric response", "magnetic_order_of_its_ground_state": "antiferromagnetic", "qualified_as": {"refractive index": "of the electrons alone, at long wavelengths", "birefringence": "of the electrons alone, at long wavelengths; in size"}, "caution": "Some of these results are doubtful; see the notes after them.", "values": {"static permittivity": 5.59, "electronic permittivity": 4.02, "refractive index": 2.01, "birefringence": 0.962}, "details": {"static permittivity": "a mean over directions, with 6.59 along a, 7.61 along b and 2.58 along c of the calculated Pmma cell", "electronic permittivity": "a mean over directions, with 4.05 along a, 5.88 along b and 2.14 along c of the calculated Pmma cell", "refractive index": "a mean over directions, with 2.01 along a, 2.42 along b and 1.46 along c of the calculated Pmma cell"}, "vCPU_hours": 5.2, "longest_run": "Our DFT code, revPBE DFPT Γ-point phonons, permittivity and Born charges with their ground state (20 atoms, 75 k-points, 144-point k-mesh for the field's response in a reduced basis, spin-polarised): 19 min on 16 vCPUs (Intel Xeon)", "notes_on_the_results": {"notes": ["Its relaxation moved far from the starting structure, so its bonding may differ from the real crystal's.", "In revPBE, whose gaps are usually too narrow, the least direct gap is only 1.07 eV, so the index and the figures that follow from it may be too large.", "Its layers, chains or molecules are all but unbound in this functional, so its volume probably depends on where the relaxation stopped."]}}, {"method": "RPBE", "program": "our DFT code", "structure_from": "RPBE", "calculation": "the dielectric response", "magnetic_order_of_its_ground_state": "antiferromagnetic", "qualified_as": {"refractive index": "of the electrons alone, at long wavelengths", "birefringence": "of the electrons alone, at long wavelengths; in size"}, "caution": "Some of these results are doubtful; see the notes after them.", "values": {"static permittivity": 5.99, "electronic permittivity": 4.23, "refractive index": 2.06, "birefringence": 0.968}, "details": {"static permittivity": "a mean over directions, with 6.93 along a, 8.13 along b and 2.91 along c of the calculated Pmma cell", "electronic permittivity": "a mean over directions, with 4.15 along a, 6.22 along b and 2.33 along c of the calculated Pmma cell", "refractive index": "a mean over directions, with 2.04 along a, 2.49 along b and 1.53 along c of the calculated Pmma cell"}, "vCPU_hours": 3.4, "longest_run": "Our DFT code, RPBE DFPT Γ-point phonons, permittivity and Born charges with their ground state (20 atoms, 75 k-points, 144-point k-mesh for the field's response in a reduced basis, spin-polarised): 13 min on 16 vCPUs (AMD EPYC)", "notes_on_the_results": {"notes": ["Its relaxation moved far from the starting structure, so its bonding may differ from the real crystal's.", "In RPBE, whose gaps are usually too narrow, the least direct gap is only 1.09 eV, so the index and the figures that follow from it may be too large.", "Its layers, chains or molecules are all but unbound in this functional, so its volume probably depends on where the relaxation stopped."]}}], "GGAs with dispersion forces": [{"method": "PBE+D3", "program": "our DFT code", "structure_from": "PBE+D3", "calculation": "the dielectric response", "magnetic_order_of_its_ground_state": "antiferromagnetic", "qualified_as": {"refractive index": "of the electrons alone, at long wavelengths", "birefringence": "of the electrons alone, at long wavelengths; in size"}, "caution": "Some of these results are doubtful; see the notes after them.", "values": {"static permittivity": 8.87, "electronic permittivity": 5.65, "refractive index": 2.38, "birefringence": 0.75}, "details": {"static permittivity": "a mean over directions, with 9.05 along a, 10.8 along b and 6.78 along c of the calculated Pmma cell", "electronic permittivity": "a mean over directions, with 4.67 along a, 7.98 along b and 4.3 along c of the calculated Pmma cell", "refractive index": "a mean over directions, with 2.16 along a, 2.82 along b and 2.07 along c of the calculated Pmma cell"}, "vCPU_hours": 2.0, "longest_run": "Our DFT code, PBE+D3 DFPT Γ-point phonons, permittivity and Born charges with their ground state (20 atoms, 90 k-points, 360-point k-mesh for the field's response in a reduced basis, spin-polarised): 7.4 min on 16 vCPUs (AMD EPYC)", "notes_on_the_results": {"notes": ["In PBE+D3, whose gaps are usually too narrow, the least direct gap is only 1.04 eV, so the index and the figures that follow from it may be too large."]}}, {"method": "revPBE+D3", "program": "our DFT code", "structure_from": "revPBE+D3", "calculation": "the dielectric response", "magnetic_order_of_its_ground_state": "antiferromagnetic", "qualified_as": {"refractive index": "of the electrons alone, at long wavelengths", "birefringence": "of the electrons alone, at long wavelengths; in size"}, "caution": "Some of these results are doubtful; see the notes after them.", "values": {"static permittivity": 9.08, "electronic permittivity": 5.61, "refractive index": 2.37, "birefringence": 0.666}, "details": {"static permittivity": "a mean over directions, with 9.4 along a, 10.6 along b and 7.2 along c of the calculated Pmma cell", "electronic permittivity": "a mean over directions, with 4.63 along a, 7.73 along b and 4.47 along c of the calculated Pmma cell", "refractive index": "a mean over directions, with 2.15 along a, 2.78 along b and 2.11 along c of the calculated Pmma cell"}, "vCPU_hours": 1.9, "longest_run": "Our DFT code, revPBE+D3 DFPT Γ-point phonons, permittivity and Born charges with their ground state (20 atoms, 90 k-points, 360-point k-mesh for the field's response in a reduced basis, spin-polarised): 7.2 min on 16 vCPUs (AMD EPYC)", "notes_on_the_results": {"notes": ["In revPBE+D3, whose gaps are usually too narrow, the least direct gap is only 1.07 eV, so the index and the figures that follow from it may be too large."]}}], "meta-GGAs": [{"method": "r²SCAN+D3, with HSE06's ε∞", "program": "our DFT code", "structure_from": "r²SCAN+D3", "calculation": "the dielectric response", "magnetic_order_of_its_ground_state": "antiferromagnetic", "caution": "Some of these results are doubtful; see the notes after them.", "values": {"static permittivity": 6.72}, "details": {"static permittivity": "a mean over directions, with 7.57 along a, 6.64 along b and 5.96 along c of the calculated Pmma cell"}, "vCPU_hours": 25, "longest_run": "Our DFT code, HSE06 DFPT permittivity and Born charges with their ground state (20 atoms, 24 k-points, spin-polarised): 34 min on 32 vCPUs (Intel Xeon)", "time_is_shared_with": ["HSE06"]}, {"method": "r²SCAN+D4, with HSE06's ε∞", "program": "our DFT code", "structure_from": "r²SCAN+D4", "calculation": "the dielectric response", "magnetic_order_of_its_ground_state": "antiferromagnetic", "caution": "Some of these results are doubtful; see the notes after them.", "values": {"static permittivity": 6.7}, "details": {"static permittivity": "a mean over directions, with 7.53 along a, 6.64 along b and 5.94 along c of the calculated Pmma cell"}, "vCPU_hours": 16, "longest_run": "Our DFT code, HSE06 DFPT permittivity and Born charges with their ground state (20 atoms, 24 k-points, spin-polarised): 16 min on 32 vCPUs (AMD EPYC)", "time_is_shared_with": ["HSE06"]}, {"method": "r²SCAN+rVV10 with independent particles and r²SCAN+rVV10's gap", "program": "our DFT code", "structure_from": "r²SCAN+rVV10", "calculation": "an absorption spectrum", "magnetic_order_of_its_ground_state": "antiferromagnetic", "qualified_as": {"electronic permittivity": "a mean over directions", "refractive index": "at long wavelengths; a mean over directions", "birefringence": "at long wavelengths; in size"}, "values": {"electronic permittivity": 4.26, "refractive index": 2.06, "birefringence": 0.223}, "vCPU_hours": 1.5, "longest_run": "Our DFT code, r²SCAN+rVV10 single point with independent-particle optics (20 atoms, 180 k-points, 54 empty bands, spin-polarised): 5.2 min on 16 vCPUs (AMD EPYC)"}, {"method": "r²SCAN+rVV10, with HSE06's ε∞", "program": "our DFT code", "structure_from": "r²SCAN+rVV10", "calculation": "the dielectric response", "magnetic_order_of_its_ground_state": "antiferromagnetic", "caution": "Some of these results are doubtful; see the notes after them.", "values": {"static permittivity": 6.84}, "details": {"static permittivity": "a mean over directions, with 7.74 along a, 6.7 along b and 6.08 along c of the calculated Pmma cell"}, "vCPU_hours": 23, "longest_run": "Our DFT code, r²SCAN+rVV10 finite-difference Γ-point phonons with their ground state (20 atoms, 72 k-points, spin-polarised): 25 min on 16 vCPUs (Intel Xeon)", "time_is_shared_with": ["HSE06"]}, {"method": "r²SCAN, with HSE06's ε∞", "program": "our DFT code", "structure_from": "r²SCAN", "calculation": "the dielectric response", "magnetic_order_of_its_ground_state": "antiferromagnetic", "values": {"static permittivity": 6.45}, "details": {"static permittivity": "a mean over directions, with 7.26 along a, 6.49 along b and 5.59 along c of the calculated Pmma cell"}, "vCPU_hours": 12, "longest_run": "Our DFT code, r²SCAN finite-difference Γ-point phonons with their ground state (20 atoms, 72 k-points, spin-polarised): 11 min on 16 vCPUs (Intel Xeon)", "time_is_shared_with": ["HSE06"]}], "functionals with a Hubbard U": [{"method": "PBEsol+U", "program": "our DFT code", "relaxed_again_from": "r²SCAN+rVV10", "calculation": "the dielectric response", "magnetic_order_of_its_ground_state": "antiferromagnetic", "qualified_as": {"static permittivity": "on the crystal relaxed again in that, with a U of 7 eV on Cu", "electronic permittivity": "on the crystal relaxed again in that, with a U of 7 eV on Cu", "refractive index": "of the electrons alone, at long wavelengths, on the crystal relaxed again in that, with a U of 7 eV on Cu", "birefringence": "of the electrons alone, at long wavelengths, on the crystal relaxed again in that, with a U of 7 eV on Cu; in size"}, "values": {"static permittivity": 7.68, "electronic permittivity": 4.12, "refractive index": 2.03, "birefringence": 0.246}, "details": {"static permittivity": "a mean over directions, with 8.63 along a, 7.72 along b and 6.68 along c of the calculated Pmma cell", "electronic permittivity": "a mean over directions, with 3.84 along a, 4.77 along b and 3.76 along c of the calculated Pmma cell", "refractive index": "a mean over directions, with 1.96 along a, 2.19 along b and 1.94 along c of the calculated Pmma cell"}, "vCPU_hours": 4.4, "longest_run": "Our DFT code, PBEsol+U DFPT Γ-point phonons, permittivity and Born charges with their ground state (20 atoms, 72 k-points, 288-point k-mesh for the field's response in a reduced basis, spin-polarised): 13 min on 16 vCPUs (AMD EPYC)"}, {"method": "r²SCAN+U+rVV10 with independent particles and r²SCAN+U+rVV10's gap", "program": "our DFT code", "structure_from": "r²SCAN+U+rVV10", "calculation": "an absorption spectrum", "magnetic_order_of_its_ground_state": "antiferromagnetic", "qualified_as": {"electronic permittivity": "a mean over directions"}, "values": {"electronic permittivity": 3.92}, "vCPU_hours": 2.2, "longest_run": "Our DFT code, r²SCAN+U+rVV10 single point with independent-particle optics (20 atoms, 180 k-points, 54 empty bands, spin-polarised): 8.1 min on 16 vCPUs (Intel Xeon)", "time_is_shared_with": ["r²SCAN+U+rVV10 with independent particles and r²SCAN+U+rVV10's gap, at 589 nm", "r²SCAN+U+rVV10 with independent particles and r²SCAN+U+rVV10's gap, at long wavelengths"]}, {"method": "r²SCAN+U+rVV10 with independent particles and r²SCAN+U+rVV10's gap, at 589 nm", "program": "our DFT code", "structure_from": "r²SCAN+U+rVV10", "calculation": "an absorption spectrum", "magnetic_order_of_its_ground_state": "antiferromagnetic", "qualified_as": {"refractive index": "a mean over directions", "birefringence": "in size"}, "values": {"refractive index": 2.07, "birefringence": 0.21}, "vCPU_hours": 2.2, "longest_run": "Our DFT code, r²SCAN+U+rVV10 single point with independent-particle optics (20 atoms, 180 k-points, 54 empty bands, spin-polarised): 8.1 min on 16 vCPUs (Intel Xeon)", "time_is_shared_with": ["r²SCAN+U+rVV10 with independent particles and r²SCAN+U+rVV10's gap", "r²SCAN+U+rVV10 with independent particles and r²SCAN+U+rVV10's gap, at long wavelengths"]}, {"method": "r²SCAN+U+rVV10 with independent particles and r²SCAN+U+rVV10's gap, at long wavelengths", "program": "our DFT code", "structure_from": "r²SCAN+U+rVV10", "calculation": "an absorption spectrum", "magnetic_order_of_its_ground_state": "antiferromagnetic", "qualified_as": {"refractive index": "a mean over directions", "birefringence": "in size"}, "values": {"refractive index": 1.98, "birefringence": 0.157}, "vCPU_hours": 2.2, "longest_run": "Our DFT code, r²SCAN+U+rVV10 single point with independent-particle optics (20 atoms, 180 k-points, 54 empty bands, spin-polarised): 8.1 min on 16 vCPUs (Intel Xeon)", "time_is_shared_with": ["r²SCAN+U+rVV10 with independent particles and r²SCAN+U+rVV10's gap", "r²SCAN+U+rVV10 with independent particles and r²SCAN+U+rVV10's gap, at 589 nm"]}, {"method": "r²SCAN+U+rVV10, with HSE06's ε∞", "program": "our DFT code", "structure_from": "r²SCAN+U+rVV10", "calculation": "the dielectric response", "magnetic_order_of_its_ground_state": "antiferromagnetic", "caution": "Some of these results are doubtful; see the notes after them.", "values": {"static permittivity": 7.05}, "details": {"static permittivity": "a mean over directions, with 7.98 along a, 6.82 along b and 6.35 along c of the calculated Pmma cell"}, "vCPU_hours": 32, "longest_run": "Our DFT code, HSE06 DFPT permittivity and Born charges with their ground state (20 atoms, 24 k-points, spin-polarised): 29 min on 32 vCPUs (AMD EPYC)", "time_is_shared_with": ["HSE06"]}], "hybrid functionals": [{"method": "B3LYP", "program": "our DFT code", "structure_from": "B3LYP", "calculation": "the dielectric response", "magnetic_order_of_its_ground_state": "antiferromagnetic, undecided", "qualified_as": {"refractive index": "of the electrons alone, at long wavelengths", "birefringence": "of the electrons alone, at long wavelengths; in size"}, "caution": "Some of these results are doubtful; see the notes after them.", "values": {"electronic permittivity": 3.15, "refractive index": 1.78, "birefringence": 0.269}, "details": {"electronic permittivity": "a mean over directions, with 3.11 along a, 3.65 along b and 2.7 along c of the calculated Pmma cell", "refractive index": "a mean over directions, with 1.76 along a, 1.91 along b and 1.64 along c of the calculated Pmma cell"}, "vCPU_hours": 42, "longest_run": "Our DFT code, B3LYP DFPT permittivity and Born charges with their ground state (20 atoms, 64 k-points, spin-polarised): 34 min on 32 vCPUs (AMD EPYC)", "notes_on_the_results": {"notes": ["The static permittivity is too unsure to count as a result. A polar vibration, at 10 cm⁻¹, is too near zero to tell whether the crystal would distort, since for such a vibration a real frequency under 60 cm⁻¹ can't be told from an imaginary one."]}}, {"method": "HSE06", "program": "our DFT code", "structure_from": "r²SCAN+rVV10", "calculation": "the dielectric response", "magnetic_order_of_its_ground_state": "antiferromagnetic", "qualified_as": {"electronic permittivity": "on the structure from r²SCAN+rVV10", "refractive index": "on the structure from r²SCAN+rVV10, of the electrons alone, at long wavelengths", "birefringence": "on the structure from r²SCAN+rVV10, of the electrons alone, at long wavelengths; in size"}, "values": {"electronic permittivity": 3.5, "refractive index": 1.87, "birefringence": 0.149}, "details": {"electronic permittivity": "a mean over directions, with 3.31 along a, 3.87 along b and 3.32 along c of the calculated Pmma cell", "refractive index": "a mean over directions, with 1.82 along a, 1.97 along b and 1.82 along c of the calculated Pmma cell"}, "vCPU_hours": 12, "longest_run": "Our DFT code, HSE06 DFPT permittivity and Born charges with their ground state (20 atoms, 24 k-points, spin-polarised): 20 min on 32 vCPUs (AMD EPYC)", "time_is_shared_with": ["r²SCAN+rVV10, with HSE06's ε∞"]}, {"method": "HSE06", "program": "our DFT code", "structure_from": "HSE06", "calculation": "the dielectric response", "magnetic_order_of_its_ground_state": "antiferromagnetic, undecided", "qualified_as": {"refractive index": "of the electrons alone, at long wavelengths", "birefringence": "of the electrons alone, at long wavelengths; in size"}, "caution": "Some of these results are doubtful; see the notes after them.", "values": {"electronic permittivity": 3.17, "refractive index": 1.78, "birefringence": 0.203}, "details": {"electronic permittivity": "a mean over directions, with 3.09 along a, 3.58 along b and 2.85 along c of the calculated Pmma cell", "refractive index": "a mean over directions, with 1.76 along a, 1.89 along b and 1.69 along c of the calculated Pmma cell"}, "vCPU_hours": 34, "longest_run": "Our DFT code, HSE06 DFPT permittivity and Born charges with their ground state (20 atoms, 90 k-points, spin-polarised): 29 min on 32 vCPUs (AMD EPYC)", "notes_on_the_results": {"notes": ["The static permittivity is too unsure to count as a result. A polar vibration, at 18 cm⁻¹, is too near zero to tell whether the crystal would distort, since for such a vibration a real frequency under 60 cm⁻¹ can't be told from an imaginary one."]}}, {"method": "HSE06", "program": "our DFT code", "structure_from": "r²SCAN", "calculation": "the dielectric response", "magnetic_order_of_its_ground_state": "antiferromagnetic", "qualified_as": {"electronic permittivity": "on the structure from r²SCAN", "refractive index": "on the structure from r²SCAN, of the electrons alone, at long wavelengths", "birefringence": "on the structure from r²SCAN, of the electrons alone, at long wavelengths; in size"}, "values": {"electronic permittivity": 3.38, "refractive index": 1.84, "birefringence": 0.166}, "details": {"electronic permittivity": "a mean over directions, with 3.23 along a, 3.77 along b and 3.15 along c of the calculated Pmma cell", "refractive index": "a mean over directions, with 1.8 along a, 1.94 along b and 1.78 along c of the calculated Pmma cell"}, "vCPU_hours": 2.9, "longest_run": "Our DFT code, HSE06 DFPT permittivity and Born charges with their ground state (20 atoms, 16 k-points, spin-polarised): 8.8 min on 16 vCPUs (AMD EPYC)", "time_is_shared_with": ["r²SCAN, with HSE06's ε∞"]}, {"method": "HSE06", "program": "our DFT code", "structure_from": "r²SCAN+D3", "calculation": "the dielectric response", "magnetic_order_of_its_ground_state": "antiferromagnetic", "qualified_as": {"electronic permittivity": "on the structure from r²SCAN+D3", "refractive index": "on the structure from r²SCAN+D3, of the electrons alone, at long wavelengths", "birefringence": "on the structure from r²SCAN+D3, of the electrons alone, at long wavelengths; in size"}, "values": {"electronic permittivity": 3.47, "refractive index": 1.86, "birefringence": 0.151}, "details": {"electronic permittivity": "a mean over directions, with 3.29 along a, 3.85 along b and 3.28 along c of the calculated Pmma cell", "refractive index": "a mean over directions, with 1.81 along a, 1.96 along b and 1.81 along c of the calculated Pmma cell"}, "vCPU_hours": 19, "longest_run": "Our DFT code, HSE06 DFPT permittivity and Born charges with their ground state (20 atoms, 24 k-points, spin-polarised): 34 min on 32 vCPUs (Intel Xeon)", "time_is_shared_with": ["r²SCAN+D3, with HSE06's ε∞"]}, {"method": "HSE06", "program": "our DFT code", "structure_from": "r²SCAN+D4", "calculation": "the dielectric response", "magnetic_order_of_its_ground_state": "antiferromagnetic", "qualified_as": {"electronic permittivity": "on the structure from r²SCAN+D4", "refractive index": "on the structure from r²SCAN+D4, of the electrons alone, at long wavelengths", "birefringence": "on the structure from r²SCAN+D4, of the electrons alone, at long wavelengths; in size"}, "values": {"electronic permittivity": 3.47, "refractive index": 1.86, "birefringence": 0.152}, "details": {"electronic permittivity": "a mean over directions, with 3.29 along a, 3.84 along b and 3.27 along c of the calculated Pmma cell", "refractive index": "a mean over directions, with 1.81 along a, 1.96 along b and 1.81 along c of the calculated Pmma cell"}, "vCPU_hours": 8.9, "longest_run": "Our DFT code, HSE06 DFPT permittivity and Born charges with their ground state (20 atoms, 24 k-points, spin-polarised): 16 min on 32 vCPUs (AMD EPYC)", "time_is_shared_with": ["r²SCAN+D4, with HSE06's ε∞"]}, {"method": "HSE06", "program": "our DFT code", "structure_from": "r²SCAN+U+rVV10", "calculation": "the dielectric response", "magnetic_order_of_its_ground_state": "antiferromagnetic", "qualified_as": {"electronic permittivity": "on the structure from r²SCAN+U+rVV10", "refractive index": "on the structure from r²SCAN+U+rVV10, of the electrons alone, at long wavelengths", "birefringence": "on the structure from r²SCAN+U+rVV10, of the electrons alone, at long wavelengths; in size"}, "values": {"electronic permittivity": 3.51, "refractive index": 1.87, "birefringence": 0.148}, "details": {"electronic permittivity": "a mean over directions, with 3.32 along a, 3.88 along b and 3.34 along c of the calculated Pmma cell", "refractive index": "a mean over directions, with 1.82 along a, 1.97 along b and 1.83 along c of the calculated Pmma cell"}, "vCPU_hours": 16, "longest_run": "Our DFT code, HSE06 DFPT permittivity and Born charges with their ground state (20 atoms, 24 k-points, spin-polarised): 29 min on 32 vCPUs (AMD EPYC)", "time_is_shared_with": ["r²SCAN+U+rVV10, with HSE06's ε∞"]}, {"method": "HSE06+D3", "program": "our DFT code", "structure_from": "HSE06+D3", "calculation": "the dielectric response", "magnetic_order_of_its_ground_state": "antiferromagnetic", "qualified_as": {"refractive index": "of the electrons alone, at long wavelengths", "birefringence": "of the electrons alone, at long wavelengths; in size"}, "values": {"static permittivity": 6.63, "electronic permittivity": 3.43, "refractive index": 1.85, "birefringence": 0.152}, "details": {"static permittivity": "a mean over directions, with 7.29 along a, 6.67 along b and 5.92 along c of the calculated Pmma cell", "electronic permittivity": "a mean over directions, with 3.26 along a, 3.8 along b and 3.23 along c of the calculated Pmma cell", "refractive index": "a mean over directions, with 1.81 along a, 1.95 along b and 1.8 along c of the calculated Pmma cell"}, "vCPU_hours": 53, "longest_run": "Our DFT code, HSE06+D3 DFPT Γ-point phonons with their ground state (20 atoms, 18 k-points, spin-polarised): 75 min on 16 vCPUs (Intel Xeon)"}, {"method": "HSEsol", "program": "our DFT code", "structure_from": "HSEsol", "calculation": "the dielectric response", "magnetic_order_of_its_ground_state": "antiferromagnetic", "qualified_as": {"refractive index": "of the electrons alone, at long wavelengths", "birefringence": "of the electrons alone, at long wavelengths; in size"}, "values": {"static permittivity": 6.51, "electronic permittivity": 3.38, "refractive index": 1.84, "birefringence": 0.17}, "details": {"static permittivity": "a mean over directions, with 7.54 along a, 6.49 along b and 5.51 along c of the calculated Pmma cell", "electronic permittivity": "a mean over directions, with 3.23 along a, 3.77 along b and 3.14 along c of the calculated Pmma cell", "refractive index": "a mean over directions, with 1.8 along a, 1.94 along b and 1.77 along c of the calculated Pmma cell"}, "vCPU_hours": 14, "longest_run": "Our DFT code, HSEsol DFPT Γ-point phonons with their ground state (20 atoms, 18 k-points, spin-polarised): 20 min on 32 vCPUs (AMD EPYC)"}, {"method": "PBE0", "program": "our DFT code", "structure_from": "PBE0", "calculation": "the dielectric response", "magnetic_order_of_its_ground_state": "antiferromagnetic", "qualified_as": {"refractive index": "of the electrons alone, at long wavelengths", "birefringence": "of the electrons alone, at long wavelengths; in size"}, "caution": "Some of these results are doubtful; see the notes after them.", "values": {"electronic permittivity": 3.18, "refractive index": 1.78, "birefringence": 0.197}, "details": {"electronic permittivity": "a mean over directions, with 3.09 along a, 3.57 along b and 2.87 along c of the calculated Pmma cell", "refractive index": "a mean over directions, with 1.76 along a, 1.89 along b and 1.69 along c of the calculated Pmma cell"}, "vCPU_hours": 38, "longest_run": "Our DFT code, PBE0 DFPT permittivity and Born charges with their ground state (20 atoms, 90 k-points, spin-polarised): 40 min on 32 vCPUs (Intel Xeon)", "notes_on_the_results": {"notes": ["The static permittivity is too unsure to count as a result. A polar vibration, at 17 cm⁻¹, is too near zero to tell whether the crystal would distort, since for such a vibration a real frequency under 60 cm⁻¹ can't be told from an imaginary one."]}}, {"method": "r²SCAN+rVV10 with independent particles and HSE06's gap", "program": "our DFT code", "structure_from": "r²SCAN+rVV10", "calculation": "an absorption spectrum", "magnetic_order_of_its_ground_state": "antiferromagnetic", "qualified_as": {"electronic permittivity": "a mean over directions"}, "values": {"electronic permittivity": 3.58}, "vCPU_hours": 3.5, "longest_run": "Our DFT code, r²SCAN+rVV10 single point with independent-particle optics (20 atoms, 180 k-points, 54 empty bands, spin-polarised): 9.4 min on 16 vCPUs (AMD EPYC)", "time_is_shared_with": ["r²SCAN+rVV10 with independent particles and HSE06's gap, at 589 nm", "r²SCAN+rVV10 with independent particles and HSE06's gap, at long wavelengths"]}, {"method": "r²SCAN+rVV10 with independent particles and HSE06's gap, at 589 nm", "program": "our DFT code", "structure_from": "r²SCAN+rVV10", "calculation": "an absorption spectrum", "magnetic_order_of_its_ground_state": "antiferromagnetic", "qualified_as": {"refractive index": "a mean over directions", "birefringence": "in size"}, "values": {"refractive index": 1.94, "birefringence": 0.182}, "vCPU_hours": 3.5, "longest_run": "Our DFT code, r²SCAN+rVV10 single point with independent-particle optics (20 atoms, 180 k-points, 54 empty bands, spin-polarised): 9.4 min on 16 vCPUs (AMD EPYC)", "time_is_shared_with": ["r²SCAN+rVV10 with independent particles and HSE06's gap", "r²SCAN+rVV10 with independent particles and HSE06's gap, at long wavelengths"]}, {"method": "r²SCAN+rVV10 with independent particles and HSE06's gap, at long wavelengths", "program": "our DFT code", "structure_from": "r²SCAN+rVV10", "calculation": "an absorption spectrum", "magnetic_order_of_its_ground_state": "antiferromagnetic", "qualified_as": {"refractive index": "a mean over directions", "birefringence": "in size"}, "values": {"refractive index": 1.89, "birefringence": 0.156}, "vCPU_hours": 3.5, "longest_run": "Our DFT code, r²SCAN+rVV10 single point with independent-particle optics (20 atoms, 180 k-points, 54 empty bands, spin-polarised): 9.4 min on 16 vCPUs (AMD EPYC)", "time_is_shared_with": ["r²SCAN+rVV10 with independent particles and HSE06's gap", "r²SCAN+rVV10 with independent particles and HSE06's gap, at 589 nm"]}, {"method": "r²SCAN+U+rVV10 with independent particles and HSE06's gap", "program": "our DFT code", "structure_from": "r²SCAN+U+rVV10", "calculation": "an absorption spectrum", "magnetic_order_of_its_ground_state": "antiferromagnetic", "qualified_as": {"electronic permittivity": "a mean over directions"}, "values": {"electronic permittivity": 3.56}, "vCPU_hours": 3.5, "longest_run": "Our DFT code, r²SCAN+U+rVV10 single point with independent-particle optics (20 atoms, 180 k-points, 54 empty bands, spin-polarised): 11 min on 16 vCPUs (AMD EPYC)", "time_is_shared_with": ["r²SCAN+U+rVV10 with independent particles and HSE06's gap, at 589 nm", "r²SCAN+U+rVV10 with independent particles and HSE06's gap, at long wavelengths"]}, {"method": "r²SCAN+U+rVV10 with independent particles and HSE06's gap, at 589 nm", "program": "our DFT code", "structure_from": "r²SCAN+U+rVV10", "calculation": "an absorption spectrum", "magnetic_order_of_its_ground_state": "antiferromagnetic", "qualified_as": {"refractive index": "a mean over directions", "birefringence": "in size"}, "values": {"refractive index": 1.93, "birefringence": 0.149}, "vCPU_hours": 3.5, "longest_run": "Our DFT code, r²SCAN+U+rVV10 single point with independent-particle optics (20 atoms, 180 k-points, 54 empty bands, spin-polarised): 11 min on 16 vCPUs (AMD EPYC)", "time_is_shared_with": ["r²SCAN+U+rVV10 with independent particles and HSE06's gap", "r²SCAN+U+rVV10 with independent particles and HSE06's gap, at long wavelengths"]}, {"method": "r²SCAN+U+rVV10 with independent particles and HSE06's gap, at long wavelengths", "program": "our DFT code", "structure_from": "r²SCAN+U+rVV10", "calculation": "an absorption spectrum", "magnetic_order_of_its_ground_state": "antiferromagnetic", "qualified_as": {"refractive index": "a mean over directions", "birefringence": "in size"}, "values": {"refractive index": 1.89, "birefringence": 0.131}, "vCPU_hours": 3.5, "longest_run": "Our DFT code, r²SCAN+U+rVV10 single point with independent-particle optics (20 atoms, 180 k-points, 54 empty bands, spin-polarised): 11 min on 16 vCPUs (AMD EPYC)", "time_is_shared_with": ["r²SCAN+U+rVV10 with independent particles and HSE06's gap", "r²SCAN+U+rVV10 with independent particles and HSE06's gap, at 589 nm"]}], "GW and the Bethe–Salpeter equation": [{"method": "r²SCAN+U+rVV10 with independent particles and G₀W₀'s gap", "program": "Our DFT code; VASP 6.6.1", "structure_from": "r²SCAN+U+rVV10", "calculation": "an absorption spectrum", "magnetic_order_of_its_ground_state": "antiferromagnetic", "qualified_as": {"electronic permittivity": "a mean over directions"}, "values": {"electronic permittivity": 3.59}}, {"method": "r²SCAN+U+rVV10 with independent particles and G₀W₀'s gap, at 589 nm", "program": "Our DFT code; VASP 6.6.1", "structure_from": "r²SCAN+U+rVV10", "calculation": "an absorption spectrum", "magnetic_order_of_its_ground_state": "antiferromagnetic", "qualified_as": {"refractive index": "a mean over directions", "birefringence": "in size"}, "notes": ["A shift to G₀W₀'s gap, with no excitons to draw the absorption back down, tends to make the index and its dispersion too low, most where the gap is wide."], "values": {"refractive index": 1.94, "birefringence": 0.152}}, {"method": "r²SCAN+U+rVV10 with independent particles and G₀W₀'s gap, at long wavelengths", "program": "Our DFT code; VASP 6.6.1", "structure_from": "r²SCAN+U+rVV10", "calculation": "an absorption spectrum", "magnetic_order_of_its_ground_state": "antiferromagnetic", "qualified_as": {"refractive index": "a mean over directions", "birefringence": "in size"}, "notes": ["A shift to G₀W₀'s gap, with no excitons to draw the absorption back down, tends to make the index and its dispersion too low, most where the gap is wide."], "values": {"refractive index": 1.89, "birefringence": 0.133}}]}, "without_a_value": [{"methods": ["the dielectric response, on r²SCANh in our DFT code"], "why": "It ran, and gave no value of this that we count. Its report says: A magnet's response isn't set up here in r²SCANh."}, {"methods": ["the dielectric response, on r²SCAN0 in our DFT code"], "why": "It ran, and gave no value of this that we count. Its report says: A magnet's response isn't set up here in r²SCAN0."}, {"methods": ["the electrons' response (functional: r2scan)"], "why": "Our set-up doesn't run it: The response to a field isn't set up here in r²SCAN for a magnet."}], "notes_on_the_results": {"notes_on_several_methods": [{"methods": ["BLYP", "PBE", "revPBE", "RPBE"], "note": "The lowest frequency is too near zero to tell whether the crystal would distort, since for such a vibration a real one under 20 cm⁻¹ can't be told from an imaginary one."}, {"methods": ["r²SCAN+D3, with HSE06's ε∞", "r²SCAN+D4, with HSE06's ε∞", "r²SCAN+rVV10, with HSE06's ε∞", "r²SCAN+U+rVV10, with HSE06's ε∞", "HSE06 in our DFT code, on the structure from r²SCAN+rVV10", "HSE06 in our DFT code, on the structure from r²SCAN+D3", "HSE06 in our DFT code, on the structure from r²SCAN+D4", "HSE06 in our DFT code, on the structure from r²SCAN+U+rVV10"], "note": "The field's k-mesh was a little too coarse. So the response is corrected by half of the change that PBEsol+U shows from that mesh to a converged one, since HSE06's electronic permittivity changed by about that share in our tests."}]}}